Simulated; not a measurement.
{"formula": "Na2Cu(CO3)2", "space_group": "P2_1/c", "property": "surface energy and band edges", "of": {"face": "(0 0 1)", "termination": "NaO, with CO at 0.30 Å beneath it as cut"}, "method": {"name": "r²SCAN on a slab, with HSE06 for the band edges that are marked so", "program": "dft", "known_error": "Magnets with a gap are untested, and on ten faces of other crystals ionisation energies were on average 0.8 eV too low in r²SCAN and 0.4 eV off in HSE06, and up to 1.7 and 1.1 too low."}, "notes": ["The slab was started in the crystal's magnetic order, and no other was tried at the face.", "The band edges are the crystal's own, and leave out the face's states in the gap.", "The moments are sizes, for each element's outermost atoms, however deep those lie. Each is within a sphere whose radius is about 0.4 of its atom's shortest bond, so a change in that bond at the face changes the value by that alone.", "The cut breaks 8.8 Na–O (2.41 to 2.48 Å) and 4.4 Cu–O (1.95 Å) bonds per nm², for the two new faces together.", "The slab's atoms weren't shaken in DFT, so any distortion that orders the orbitals at the face may have been missed. In our tests with a U on six faces whose ions have a choice of orbitals, shaking lowered two surface energies, by 12 and 23%.", "The slab is bare and stoichiometric. A learned potential (PET-OMat) chose its cut and starting positions, from which r²SCAN relaxed it, with its middle held. A reconstruction may have been missed.", "The remaining notes are on the crystal's structure and ground state.", "r²SCAN can choose the wrong magnetic order, or give one to a crystal that really has none."], "caution": "The crystal's structure or ground state is in some doubt; see the notes after the results.", "values": {"surface_energy_J_per_m2": 0.43, "ionisation_energy_eV": 5.89, "electron_affinity_eV": 4.37, "ionisation_energy_hse06_eV": 7.05, "electron_affinity_hse06_eV": 3.32, "gap_at_face_eV": 1.36, "empty_surface_states_below_conduction_bottom_eV": 0.16, "tensile_surface_stress_averaged_over_directions_N_per_m": -0.1, "outer_atoms_move_out_from_slab_middle_A": {"O": -0.17, "Na": -0.53}, "moment_within_spheres_of_topmost_atoms_μB": {"Cu": 0.62}, "their_moment_within_spheres_in_the_crystal_μB": {"Cu": 0.66}}, "structure": {"cell": {"a": 5.638, "b": 8.072, "c": 6.148, "beta": 115.17}, "sites": [["Na", "4e", 0.3632, 0.0923, 0.684], ["Cu", "2a", 0, 0, 0], ["C", "4e", 0.1934, 0.7319, 0.8698], ["O", "4e", 0.0214, 0.2227, 0.1196], ["O", "4e", 0.2144, 0.5751, 0.8264], ["O", "4e", 0.3776, 0.6681, 0.4036]], "relaxed_in": "r²SCAN", "starting_structure": "a measured one from the Crystallography Open Database", "slab": {"atoms": 66, "thickness_A": 16.7, "surface_cell": {"a": 5.64, "b": 8.07, "gamma": 90.0}}}, "ground_state": {"method": "r²SCAN", "program": "dft", "energy_above_hull_meV_per_atom": 0, "magnetic_order": "ferromagnetic", "kind_of_order_is_decided_in_this_method": false}, "notes_on_the_results": {"notes": ["The remaining notes are on the crystal's structure and ground state.", "The magnetic order is undecided, since the lowest states are too close to rank with confidence.", "The gap depends on the order: in r²SCAN and on the same k-points, another state, with opposed spins and no net moment, has a gap that is 0.09 eV wider.", "Without a U, the gap in r²SCAN of a compound with moments on an open d shell can be several times too narrow."]}, "run_times": {"this_property": ["The learned potential PET-OMat, first guess at the structure, which DFT may not use (22 atoms): 11 s on 4 vCPUs (AMD EPYC).", "The learned potential PET-OMat, screening and relaxations of candidate slabs, 4 runs: from 2.1 min (at most 96 atoms, 1 face) to 9.7 min (at most 96 atoms, 13 faces) on 16 vCPUs, summing to 19 min.", "r²SCAN relaxation in a fixed cell, 6 runs (spin-polarised, cell with vacuum): from 74 s (88 atoms, 6 k-points, 6 steps) to 3.9 min (176 atoms, 4 k-points, 7 steps) on 16 vCPUs (Intel Xeon), summing to 14 min.", "r²SCAN single point, 12 runs (spin-polarised): from 12 s (22 atoms, 60 k-points) to 4.6 min (176 atoms, 6 k-points, cell with vacuum) on 16 vCPUs (Intel Xeon), summing to 13 min.", "r²SCAN single point with band energies, 3 runs (spin-polarised, cell with vacuum): from 3.0 min (66 atoms, 12 k-points, bands at 22 k-points) to 11 min (176 atoms, 6 k-points, bands at 14 k-points) on 16 vCPUs (Intel Xeon), summing to 18 min.", "r²SCAN single point with band energies (22 atoms, 32 k-points, bands at 1 k-point, spin-polarised): 39 s on 4 vCPUs (Intel Xeon).", "HSE06 single point with band energies (22 atoms, 32 k-points, bands at 1 k-point, spin-polarised): 57 s on 16 vCPUs (AMD EPYC).", "HSE06 single point, 3 runs (spin-polarised, cell with vacuum): from 2.7 min (66 atoms, 4 k-points) to 5.0 min (110 atoms, 2 k-points) on 16 vCPUs (Intel Xeon), summing to 11 min.", "Together these used 20 vCPU-hours.", "These runs were for 3 cuts of its faces together."]}}